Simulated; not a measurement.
{"formula": "Ba2YCu5S6", "space_group": "C2/m", "property": "lattice thermal conductivity", "of": {"temperature_K": 600}, "method": {"name": "the phonons' Boltzmann equation with three-phonon, four-phonon and isotope scattering, and wave-like tunnelling between branches, on forces from r²SCAN", "program": "The DFT code, phono3py 4.13 and FourPhonon 1.3, with our own scripts for the force constants", "known_error": "In our tests near 300 K, some in PBEsol, crystals that were too anharmonic for this method or had imaginary modes came out at 0.3 to 4 times the measured value."}, "notes": ["The crystal is taken as perfectly ordered, and any mixing of its elements on one kind of site, as in a solid solution, would usually lower the conductivity, and greatly if their masses differ widely.", "An element's sites are numbered in the order in which the structure lists them.", "Wavevectors q are in the reciprocal axes of the conventional cell.", "The remaining notes are on the crystal's structure and ground state.", "r²SCAN puts Cu's and Ag's filled d levels too high, so such a compound's gap is typically 0.6 to 1.1 eV too narrow, and can close."], "caution": "Some of these results are doubtful; see the notes after them.", "structure": {"cell": {"a": 13.781, "b": 4.022, "c": 10.189, "beta": 91.82}, "sites": [["Ba", "4i", 0.2597, 0, 0.7712], ["Y", "2a", 0, 0, 0], ["Cu", "2d", 0, 0.5, 0.5], ["Cu", "4i", 0.114, 0, 0.4717], ["Cu", "4i", 0.4697, 0, 0.2486], ["S", "4i", 0.0633, 0, 0.2559], ["S", "4i", 0.3498, 0, 0.427], ["S", "4i", 0.3708, 0, 0.0586]], "relaxed_in": "r²SCAN", "starting_structure": "a guess, made by putting other elements into another crystal's structure, and relaxing or resizing it with learned potentials"}, "values": {"conductivity_W_per_m_K": null}, "ground_state": {"method": "r²SCAN", "program": "dft", "energy_above_hull_meV_per_atom": 5, "magnetic_order": "none"}, "notes_on_the_results": {"notes": ["The conductivity isn't settled, since in displacements as large as thermal motion's at 600 K the cubic forces are 33.3% of the harmonic ones, and we trust force constants of the lattice at rest only up to 30%. The fitted force constants give no imaginary phonon.", "Its phonons' widths are on average 14.0% of their frequencies, where we trust this perturbation theory only up to 8%. Without four-phonon scattering, whose calculated rates are unsure once they are so high, the mean width would be 9.0%. The solution itself came to 0.72 W/(m K), as a mean over directions. That and the figures below may be far off, and count as no values. In our tests, crystals that were too anharmonic mostly came out at 0.4 to 0.9 times their measured conductivities, but CuI at 4 times. The force constants were fitted to the forces in 100 randomly displaced supercells, with Born charges found by perturbation theory with r²SCAN.", "By direction, the solution came to 0.60 W/(m K) along a, 0.93 along b and 0.63 along c, and its principal values are 0.50, 0.73 and 0.93. The lowest lies 40° from a.", "The heat capacity is 2.02 MJ/(m³ K). In displacements as large as classical thermal motion's, the cubic forces are 33% of the harmonic ones. The strongest bonds set that figure, which says little of a loosely held atom. Over all the modes, most of which carry little heat, the phonons' widths are on average 14.0% of their frequencies, and would be 9.0% without four-phonon scattering. Four-phonon collisions make 20% of the scattering of those that carry the heat.", "Half of the heat is carried by phonons below 38 cm⁻¹, and nine tenths below 102, in a spectrum that reaches 386 and whose widest gap runs from 342 to 380. Half is carried by free paths of over 13 nm, in modes that hold 0.36% of the heat capacity. Half is carried by phonons that are faster than 2.3 km/s, and half by those that live longer than 4.6 ps. These medians follow whichever modes still carry the heat, so more scattering can raise them.", "By frequency, in steps of 20 cm⁻¹ from zero, the shares of the heat are 19, 39, 20, 9, 3, 3, 3 and 1%, with 4% above 160. By branch, counted from the lowest at each wavevector, the first 6 carry 24, 26, 26, 4, 4 and 2%, and the other 36 together 16%.", "These are the 8 modes with the largest shares of the heat on this mesh of 650 wavevectors, each with its number of equivalent wavevectors, its frequency, speed and lifetime, and their joint share: branch 3 at q = (0, 1/13, 0), ×2, 32 cm⁻¹, 4.7 km/s, 9.3 ps, 3.9%; branch 3 at q = (1/5, 0, 0), ×2, 19 cm⁻¹, 4.0 km/s, 16 ps, 3.2%; branch 3 at q = (1/5, 1/13, 0), ×4, 38 cm⁻¹, 4.3 km/s, 5.0 ps, 2.8%; branch 3 at q = (0, 1/13, 1/5), ×4, 41 cm⁻¹, 4.2 km/s, 4.7 ps, 2.6%; branch 1 at q = (0, 1/13, 0), ×2, 15 cm⁻¹, 2.4 km/s, 24 ps, 2.5%; branch 2 at q = (1/5, 1/13, 0), ×4, 20 cm⁻¹, 2.6 km/s, 12 ps, 2.4%; branch 1 at q = (1/5, 1/13, 0), ×4, 19 cm⁻¹, 2.3 km/s, 15 ps, 2.4%; branch 2 at q = (0, 0, 1/5), ×2, 15 cm⁻¹, 2.3 km/s, 22 ps, 2.2%. The modes nearest Γ also stand for the longer waves that the mesh misses, so their shares, and those of the lowest frequencies, depend on the mesh. The four-phonon rates are sampled at random, so the lifetime and share of a mode that is scattered mostly that way can be far off.", "It would be 20% higher without four-phonon scattering, the same with one isotope of each element, and the same by relaxation times, which treat every collision as resisting the flow. Tunnelling between modes gives 33% of it, or 0.24 W/(m K), which is left out of the shares of the heat above. Our own correction for the longest sound waves, which phono3py's mesh samples poorly, gives 11% of the conductivity. In grains of 100 nm, whose walls scatter every phonon, it is 0.64 W/(m K), or 89% as much. That includes 0.24 W/(m K) of tunnelling, which was calculated again with the walls' scattering added to the modes' widths. Of the heat in those grains, tunnelling aside, half is carried below 39 cm⁻¹ and nine tenths below 111, and the lowest three branches carry 71%. With tunnelling, the conductivity within such a grain is 0.52 W/(m K) along a, 0.83 along b and 0.56 along c. Tunnelling isn't calculated again for the mean values without four-phonon scattering and with one isotope of each element, but is held at 0.24 W/(m K).", "By the fitted force constants, the lowest optical mode at Γ is 58 cm⁻¹, moving the atoms mostly along b, with 76% of its kinetic energy on Cu (34% on Cu2 and 26% on Cu1) and 14% on S; and the lowest mode of the waves that double the cell, at q = (0, 0, 1/2), is 29 cm⁻¹, moving the atoms mostly along a, with 49% of its kinetic energy on Ba, 19% on S (11% on S3), 17% on Cu (16% on Cu3) and 15% on Y. Under 40 cm⁻¹ the fit can be off by tens of cm⁻¹, and can hide a weak instability. A mode can be low because its atoms are heavy, so these shares needn't show which atom is held most loosely.", "At 600 K its phonons are strongly damped. Heat then also shifts their frequencies, which is left out, and can change the value by a third or more.", "A separate calculation of its harmonic spectrum, by frozen waves, found no imaginary mode at its own wavevectors."]}, "run_times": {"this_property": ["Drawing of randomly displaced supercells: 1 s on 4 vCPUs (AMD EPYC).", "r²SCAN single point, 102 runs: from 6 s (42 atoms, 2×2×2 k-mesh) to 64 s (70 atoms, 24 k-points) on 16 vCPUs (AMD EPYC), summing to 30 min.", "r²SCAN single point, 2 runs (56 atoms, 4 k-points): 29 to 30 s each on 4 vCPUs (AMD EPYC).", "r²SCAN DFPT permittivity and Born charges with their ground state (14 atoms, 96 k-points, further k-points of its own for the field's response): 30 s on 16 vCPUs (AMD EPYC).", "phono3py and FourPhonon, phonon Boltzmann transport with three-phonon scattering and randomly sampled four-phonon processes, after a fit of force constants to given forces (14 atoms, 650 three-phonon q-points): 8.6 min on 16 vCPUs (AMD EPYC).", "Together these used 11 vCPU-hours."]}}